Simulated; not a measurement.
{"formula": "Sb2Te3", "space_group": "R-3m", "property": "a dopant's or impurity's charge states, levels and formation energy", "of": {"defect": "Au on Sb's site"}, "series": ["Guests on Sb's site in Sb2Te3 (R-3m)", "Au on Sb's site in different crystals"], "results": {"r²SCAN+rVV10": {"method": {"name": "r²SCAN+rVV10 supercell at one k-point, searched from several starting structures in PBEsol, corrected for its size, and set against HSE06's band edges, with the energies of the states that are stable or nearly so from a larger supercell of 95 atoms at four k-points", "program": "VASP 6.6.1 for the supercells and the alignment of the band edges, and our DFT code for the host's permittivities, gap in HSE06 and competing phases, with our own scripts for the search, the relaxations and the size correction", "known_error": "As it's run here, against 33 measured levels of 4d and 5d metals on a site (21 in Si or Ge), this method was 0.18 eV off on average, or 14% of the gap (35% at worst), and mostly too high, where guessing mid-gap is 26% off. Any that it didn't find in the gap (5) count as at its edge. That passed our mark. For impurities of all sorts it missed our pass mark in Ge, since it lacked over a fifth of the levels and it often mistook the change from one guest to another: 29 levels were 24% of the gap off on average, and mostly too high. The tests of the method as it's run here weren't blind: the calculation, and our rules for which values count, were refined after results on those cases had been seen, though nothing was fitted to them. Formation energies were checked only for 8 interstitial 3d metals in Si, and were 0.43 eV (16%) from measured ones on average, and mostly too low.", "formation_energies": "They are VASP's, all raised by 0.05 eV, which is our DFT code's difference from it on single points at a charge of −2, each with its own elements. That is because VASP's PAW files here are lighter."}, "values": {"host_band_gap_in_HSE06_eV": 0.43, "stable_charges": [-1, -2], "further_charges_may_be_stable": true, "transition_levels": [{"charges": "-1/-2", "above_valence_band_eV": null, "below_conduction_band_eV": null}], "formation_energy_with_fermi_level_at_valence_band_top_eV": {"-1": null, "-2": 0.57}, "formation_energy_with_fermi_level_in_mid_gap_eV": 0.14, "growth_for_these_energies": {"chemical_potentials_from_elements_at_0_K_eV": {"Au": 0.0, "Sb": 0.0}}}, "bader_charges": {"method": "Bader's partition of r²SCAN+rVV10's density in our DFT code, on VASP's structures and spins, in units of e. They are usually much smaller than formal charges.", "by_the_cell's_charge": {"−2": {"guest": -0.27, "atom_that_it_replaces": 0.59, "nearest_neighbours": [{"element": "Te", "count": 3, "mean_charge": -0.25, "in_the_perfect_crystal": -0.34}]}}}, "second_code": {"method": "Our DFT code repeated the stable states in r²SCAN+rVV10 as single points on VASP's structures and spins, with its own PAW files and its own energies of the elements. It then searched each for a lower electronic state, with the spin free and the atoms held. The structures, the band edges, any change in a larger supercell and any hydrogen-like estimate are taken from the first calculation, so those aren't checked.", "formation_energy_from_the_elements_in_mid_gap": {"VASP_eV": 0.09, "dft_eV": 0.14}, "search_by_charge": {"−2": "It found no state more than 0.05 eV lower."}}}, "HSE06": {"method": {"name": "HSE06 supercell at one k-point, with the atoms relaxed from where r²SCAN+rVV10 left them after a search in PBEsol, and corrected for its size, with r²SCAN+rVV10's changes of energy in a larger supercell of 95 atoms at four k-points", "program": "Our DFT code, after the semilocal runs in VASP 6.6.1, with our own scripts for the search, the relaxations and the size correction", "known_error": "As it's run here, against 33 measured levels of 4d and 5d metals on a site (21 in Si or Ge), this method was 0.12 eV off on average, or 10% of the gap (32% at worst), and mostly too high, where guessing mid-gap is 26% off. Any that it didn't find in the gap (6) count as at its edge. That passed our mark. For impurities of all sorts it missed our pass mark in Ge, since it lacked over a fifth of the levels and it often mistook the change from one guest to another: 30 levels were 24% of the gap off on average, and mostly too high. The tests of the method as it's run here weren't blind: the calculation, and our rules for which values count, were refined after results on those cases had been seen, though nothing was fitted to them."}, "values": {"host_band_gap_eV": 0.47, "stable_charges": null, "transition_levels": [{"charges": "0/-1", "above_valence_band_eV": null, "below_conduction_band_eV": null}, {"charges": "-1/-2", "above_valence_band_eV": null, "below_conduction_band_eV": null}]}}, "DD-RSH-CAM": {"method": {"name": "DD-RSH-CAM supercell at one k-point, with the atoms relaxed from where r²SCAN+rVV10 left them after a search in PBEsol, and corrected for its size, with r²SCAN+rVV10's changes of energy in a larger supercell of 95 atoms at four k-points", "program": "Our DFT code, after the semilocal runs in VASP 6.6.1, with our own scripts for the search, the relaxations and the size correction", "known_error": "As it's run here, against 31 measured levels of 4d and 5d metals on a site (21 in Si or Ge), this method was 0.17 eV off on average, or 13% of the gap (32% at worst), and mostly too high, where guessing mid-gap is 25% off. Any that it didn't find in the gap (6) count as at its edge. That passed our mark. It gave no value for 2 more. For impurities of all sorts it missed our pass mark in Ge, since it lacked over a fifth of the levels and it often mistook the change from one guest to another: 30 levels were 23% of the gap off on average, and mostly too high. The tests of the method as it's run here weren't blind: the calculation, and our rules for which values count, were refined after results on those cases had been seen, though nothing was fitted to them."}, "values": {"host_band_gap_eV": 0.28, "stable_charges": null, "transition_levels": [{"charges": "0/-1", "above_valence_band_eV": null, "below_conduction_band_eV": null}, {"charges": "-1/-2", "above_valence_band_eV": null, "below_conduction_band_eV": null}]}}}, "agreement": "This defect has settled charges or levels only in r²SCAN+rVV10, so no other functional confirms them.", "formation_energy_from_the_elements_in_mid_gap": {"about": "The guest comes from its element at 0 K, and any atom that it replaces returns to its own, so no compound limits their chemical potentials. The Fermi level is in the middle of HSE06's gap, and each method has its own lowest charge there. The elements have r²SCAN's structures and magnetic orders in each method, but for weak moments and moves worth under 0.05 eV, and any change that r²SCAN found in a larger supercell is added in each. Unless it's noted otherwise, the r²SCAN and rev-vdW-DF2 values are VASP's, shifted by our DFT code's difference from it on single points in r²SCAN. The HSE06 value comes from the same code and supercells as its levels, with no dispersion forces. The rev-vdW-DF2 value comes from single points in VASP on r²SCAN's structures and spins, at each charge within 0.5 eV of the lowest in r²SCAN. HSE06's and rev-vdW-DF2's formation energies haven't been checked against measurements.", "r²SCAN+rVV10": {"program": "VASP, shifted towards our DFT code", "charge": -2, "energy_eV": 0.14}, "HSE06": {"no_value": "It isn't settled in this method."}, "rev-vdW-DF2": {"program": "VASP, shifted towards our DFT code", "charge": -2, "energy_eV": 0.29}, "agreement": {"on_the_sign": "they agree", "spread_eV": 0.15, "spread_as_percent_of_the_mean_size": 70}}, "explaining_quantities": {"about": "These are for the first supercell, and the charges that came out stable, except those whose energy is only an estimate. Each functional relaxes from the last one's structure, and stops once it's predicted to gain under 8 meV more (16 in r²SCAN, after its first step), so distances may be a few hundredths of an Å off its own minimum, or still the last one's. One k-point can split bonds that should be equal, by as much as 6% for a soft centre in a narrow gap, and so a splitting of that size doesn't show a real distortion. A guest's move off its site may be false too. Orbitals are Kohn–Sham ones at the supercell's one k-point, which misses the band edges, and count from that functional's own valence-band top with no correction for the cell's charge, so they aren't transition levels. The nearest atoms needn't all be bonded.", "host_band_edges_on_r²SCAN+rVV10's_structure_with_the_mean_potentials_aligned": {"r²SCAN+rVV10": {"valence_band_top_eV": 0.0, "conduction_band_bottom_eV": 0.26}, "HSE06": {"valence_band_top_eV": -0.16, "conduction_band_bottom_eV": 0.27}}, "host_static_permittivity_in_r²SCAN_principal_values": [32.1, 232.4, 232.4], "r²SCAN+rVV10": {"moments_and_shares": "within VASP's atomic spheres", "nearest_atoms_of_the_replaced_atom_Å": {"Te": [2.98, 3.01, 3.02, 3.16, 3.17, 3.17]}, "by_charge": {"-2": {"nearest_atoms_Å": {"Te": [2.64, 2.66, 2.67, 3.99, 4.01, 4.01]}, "guest_off_its_site_Å": 1.24, "largest_move_of_a_host_atom_Å": 0.18, "the_cell's_moment_μB": 0, "highest_filled_orbital": {"eV": -0.29, "percent_on_the_guest": 2}, "lowest_empty_orbital": {"eV": 0.39, "percent_on_the_guest": 1}}}}, "HSE06": {"moments_and_shares": "Hirshfeld's and Voronoi's, in our DFT code", "nearest_atoms_of_the_replaced_atom_Å": {"Te": [2.97, 3.0, 3.0, 3.15, 3.16, 3.16]}, "by_charge": {"-2": {"is_settled": false, "nearest_atoms_Å": {"Te": [2.67, 2.68, 2.68, 4.03, 4.05, 4.05]}, "guest_off_its_site_Å": 1.25, "largest_move_of_a_host_atom_Å": 0.19, "the_cell's_moment_μB": 0, "highest_filled_orbital": {"eV": -0.28, "percent_on_the_guest": 1}, "lowest_empty_orbital": {"eV": 0.67, "percent_on_the_guest": 1}}}}, "DD-RSH-CAM": {"moments_and_shares": "Hirshfeld's and Voronoi's, in our DFT code", "nearest_atoms_of_the_replaced_atom_Å": {"Te": [2.97, 3.0, 3.01, 3.16, 3.17, 3.17]}, "by_charge": {"-2": {"is_settled": false, "nearest_atoms_Å": {"Te": [2.68, 2.7, 2.71, 4.02, 4.04, 4.04]}, "guest_off_its_site_Å": 1.23, "largest_move_of_a_host_atom_Å": 0.2, "the_cell's_moment_μB": 0, "highest_filled_orbital": {"eV": -0.29, "percent_on_the_guest": 1}, "lowest_empty_orbital": {"eV": 0.49, "percent_on_the_guest": 1}}}}}, "structure": {"host": {"relaxed_in": "r²SCAN+rVV10", "relaxed_by": "our DFT code", "cell": {"a": 4.286, "c": 30.922}, "sites": [["Sb", "6c", 0, 0, 0.3973], ["Te", "3a", 0, 0, 0], ["Te", "6c", 0, 0, 0.2145]], "starting_structure": "a measured one from the Crystallography Open Database"}, "defect_in_r²SCAN+rVV10": {"supercell_vectors_Å": [[10.716, -3.712, 0.0], [-4.286, 2.475, -10.307], [0.0, 14.849, 0.0]], "the_16_nearest_atoms_from_the_guest_by_charge_Å": {"-2": [["Te", 2.26, -1.28, 0.5], ["Te", -2.28, -1.27, 0.48], ["Te", -0.02, 2.62, 0.49], ["Te", -2.08, 1.22, -3.18], ["Te", 2.1, 1.2, -3.2], ["Te", 0.01, -2.41, -3.2], ["Te", -2.11, 1.22, 3.44], ["Te", 0.03, -2.47, 3.43], ["Te", 2.18, 1.21, 3.44], ["Sb", -2.14, -3.67, -1.21], ["Sb", 2.11, 3.67, -1.26], ["Sb", -4.24, -0.02, -1.27], ["Sb", -2.12, 3.7, -1.22], ["Sb", 4.29, -0.02, -1.19], ["Sb", 2.15, -3.7, -1.24], ["Te", -0.01, -4.91, 0.47]]}}}, "notes": {"on all the methods": ["Charges from +2 to −2 were calculated, in a supercell of 50 atoms whose images lie 11.3 Å apart. There, at one mean-value k-point, away from Γ, VASP relaxed 33 defect structures with PBEsol, and then, with r²SCAN+rVV10, the best at each charge that the defect held. A relaxation stops, often at its first step in the second functional, once it is predicted to gain under 4 meV more in the first or 8 meV in the second (16 after its first step), and that gain is counted. One that runs out of steps may have up to 50 meV left. The size correction (after Kumagai and Oba) uses a static permittivity of 32 to over 200 by axis. Across a direct gap of only 0.29 eV that permittivity may be too large, and so the correction too small. It may also be unconverged. Of the structures in PBEsol, 4 began from random distortions, at a charge of −2. Where PBEsol left other forms near the best there, the lowest few were relaxed in r²SCAN+rVV10 too. Last, one in PBEsol began from the best structure of a nearby charge. That stage found no clearly lower state that is counted.", "An electron that might trap itself beside it wasn't sought.", "Only the nearest neighbours are listed, so longer bonds may be left out.", "Every value leaves out spin–orbit coupling, which in r²SCAN+rVV10 narrows the host's gap by 0.16 eV (59%). It is strong in the 5d shell of Au, so any level or spin that involves that shell is less sure.", "The host was relaxed with its symmetry kept. On a coarser k-mesh that both codes took, VASP's gap with the supercell's PAW files differs from our DFT code's in HSE06 by −0.080 eV (−18.4%), and in DD-RSH-CAM by −0.078 eV (−27.9%). The conduction-band bottom is set by our DFT code's gap, so depths below it from VASP's cells would change by as much against VASP's own.", "DD-RSH-CAM's share of exact exchange comes from the electronic permittivity in r²SCAN, and wasn't made self-consistent. Fitted to the screening in the random-phase approximation on r²SCAN's bands, its inverse range is 1.18 Å⁻¹.", "Spin–orbit coupling closes the host's gap in r²SCAN, or nearly does, and may invert its bands, so that gap's change may understate how far the edges move.", "The search can still miss a lower structure. In 91 settled defects of a random sample, twelve further random starting structures at each charge that they held lowered the least energy at some Fermi level by over 0.1 eV in 11, in r²SCAN's first supercell. The median of those falls was 0.4 eV (17% of the gap), and the largest 1.9 eV. Counting unstable charges too, 27 of 424 states fell by over 0.1 eV. This record's values include no such further random structures.", "To scale any error here, 0.1 eV is 23% of this crystal's gap in HSE06. The tests and other runs of ours that the methods' notes cite mostly used earlier builds of the programs."], "on r²SCAN+rVV10": ["Aligned by the mean electrostatic potential, HSE06's valence-band top lies 0.16 eV below r²SCAN+rVV10's, and its conduction-band bottom 0.02 eV above r²SCAN+rVV10's, whose gap is 0.26 eV with the supercell's settings. Unless it is said below, a deep level stays put while those edges move, so its depth changes by that edge's shift.", "With r²SCAN+rVV10, VASP also relaxed the states that are stable or nearly so in a larger supercell, of 95 atoms whose images lie 14.9 Å apart, and corrected them likewise. That changed their energies by +0.07 eV at −2. In that cell they and the perfect crystal were last relaxed with four k-points in place of one, which by itself changed their energies by up to 0.12 eV. The results include those changes, while the structures are the first cell's. Any other charge takes the change of the nearest one that was repeated. Counting from the valence-band top, the first cell alone gave (0/−1) not settled; (−1/−2) not settled.", "The level (−1/−2) isn't settled: at a charge of −1, its hole might trap itself in so polar a crystal, and no distortion that would trap it was calculated. It isn't known whether the defect can turn positive.", "At a charge of −2, it has 3 Te at 2.64 to 2.67 Å, where Sb had 6 Te at 3.00 to 3.17 Å (of which 3 Te are now 4.00 Å away), and lies 1.2 Å off the site.", "At a charge of 0 it or the atoms near it can rearrange, but the best such structure that was found misses being stable by 0.69 eV where it comes nearest: it has 6 Te at 2.75 to 3.36 Å, where Sb had 6 Te at 3.00 to 3.17 Å.", "Where Au has a partly filled d or f shell, its levels are less sure, since r²SCAN misplaces such a shell.", "These further numbers aren't settled. A state at a charge of −1 isn't counted, since some of the charge is in a band. If it is counted, then by r²SCAN+rVV10's own states, at 0, −1 and −2, (−1/−2) lies 0.50 eV inside the valence band, and (0/−1) lies 0.18 eV inside the valence band. A carrier in a wide orbital is counted from its band edge there, and moves with it from r²SCAN to HSE06. The energy of so spread a hole depends on the cell. At its one k-point, the perfect crystal's highest filled level lies 0.30 eV below the valence-band top.", "Whether a charge more positive than −1 is stable isn't known, since that turns on an energy that this method can't give.", "These numbers aren't settled, and are only for information. With the Fermi level at the valence-band top, the formation energy came out at 0.56 eV or less at a charge of 0 and 0.57 eV or less at −1. A bound isn't a run's energy, but that of the next charge with a weakly bound carrier added.", "The formation energies count from the elements at 0 K, and not from a real growth, since a compound that limits that is held out so that predictions can be checked on it. So they don't tell how readily the defect forms, and may be below zero."], "on HSE06": ["Our DFT code then relaxed the perfect cell and two of the defect's structures in HSE06, on the same lattice but without dispersion forces. The perfect cell's atoms moved by up to 0.04 Å, which gained 0.04 eV, and the defect's structures were given the same moves beforehand. The valence-band top and the gap of 0.47 eV are HSE06's by our DFT code for the crystal's own cell, whose atoms were relaxed likewise, but on a k-mesh and with its symmetry kept. That widened the gap by 0.04 eV.", "At each structure's end our DFT code searched for a lower electronic state, with the net spin free. The atoms were held in that search, so it can miss a state that is lower only once they have moved. For the states that count it found none more than 0.03 eV lower.", "With r²SCAN+rVV10, VASP also relaxed the states that are stable or nearly so in a larger supercell, of 95 atoms whose images lie 14.9 Å apart, and corrected them likewise. That changed their energies by +0.07 eV at −2. In that cell they and the perfect crystal were last relaxed with four k-points in place of one, which by itself changed their energies by up to 0.12 eV. HSE06 wasn't run in that cell, and its energies at those charges are given the same changes. Any other charge takes the change of the nearest one that was repeated.", "As the Fermi level rises through the gap, the defect's charge seems to go from 0 to −1, then −2. (0/−1) isn't settled: at a charge of 0, a further hole may well be held like the one before it, but this method can't show by how much. (−1/−2) isn't settled: at a charge of −1, its hole might trap itself in so polar a crystal, and no distortion that would trap it was calculated. It isn't known whether the defect can turn positive.", "Counting from the valence-band top, the study from r²SCAN+rVV10's energies, in HSE06's gap of 0.43 eV on r²SCAN's structure, has (0/−1) not settled; (−1/−2) not settled. Not all of that study's levels are settled.", "At a charge of −2, it has 3 Te at 2.68 Å, where Sb had 6 Te at 2.99 to 3.16 Å (of which 3 Te are now 4.04 Å away), and lies 1.3 Å off the site.", "At a charge of 0 it can rearrange, but the best such structure that was found misses being stable by 0.59 eV where it comes nearest: it has 5 Te at 2.74 to 3.21 Å, where Sb had 6 Te at 2.99 to 3.16 Å (of which 1 Te is now 3.37 Å away).", "The defect's own relaxation in HSE06 gained 0.02 eV at 0 and 0.03 eV at −2.", "Where Au has a partly filled d or f shell, its levels are less sure, since its starting structures and spins come from semilocal functionals, and a hybrid too can misplace such a shell."], "on DD-RSH-CAM": ["Our DFT code then relaxed the perfect cell and two of the defect's structures in DD-RSH-CAM, on the same lattice but without dispersion forces. The perfect cell's atoms moved by up to 0.01 Å, which gained 0.00 eV, and the defect's structures were given the same moves beforehand. The valence-band top and the gap of 0.28 eV are DD-RSH-CAM's by our DFT code for the crystal's own cell, whose atoms were relaxed likewise, but on a k-mesh and with its symmetry kept. That hardly changed the gap. DD-RSH-CAM's share of exact exchange falls from 100% at short range to 3% at long range, which is the inverse of the crystal's electronic permittivity, and is half way between at 0.4 Å.", "At each structure's end our DFT code searched for a lower electronic state, with the net spin free. The atoms were held in that search, so it can miss a state that is lower only once they have moved. For the states that count it found none more than 0.03 eV lower.", "With r²SCAN+rVV10, VASP also relaxed the states that are stable or nearly so in a larger supercell, of 95 atoms whose images lie 14.9 Å apart, and corrected them likewise. That changed their energies by +0.07 eV at −2. In that cell they and the perfect crystal were last relaxed with four k-points in place of one, which by itself changed their energies by up to 0.12 eV. DD-RSH-CAM wasn't run in that cell, and its energies at those charges are given the same changes. Any other charge takes the change of the nearest one that was repeated.", "As the Fermi level rises through the gap, the defect's charge seems to go from 0 to −1, then −2. (0/−1) isn't settled: at a charge of 0, a further hole may well be held like the one before it, but this method can't show by how much. (−1/−2) isn't settled: at a charge of −1, its hole might trap itself in so polar a crystal, and no distortion that would trap it was calculated. It isn't known whether the defect can turn positive.", "Counting from the valence-band top, the study from r²SCAN+rVV10's energies, in HSE06's gap of 0.4 eV, has (0/−1) not settled; (−1/−2) not settled. Not all of that study's levels are settled.", "At a charge of −2, it has 3 Te at 2.70 Å, where Sb had 6 Te at 2.99 to 3.17 Å (of which 3 Te are now 4.03 Å away), and lies 1.2 Å off the site.", "In DD-RSH-CAM some of the charge is in a band at a charge of 0, so that state is left out.", "The defect's own relaxation in DD-RSH-CAM gained 0.02 eV at −2.", "Where Au has a partly filled d or f shell, its levels are less sure, since its starting structures and spins come from semilocal functionals, and a hybrid too can misplace such a shell."]}, "run_times": ["HSE06 single point, with a search for lower states, in our DFT code (50 atoms): 270 s on 8 vCPUs (AMD EPYC).", "HSE06 relaxation, with a search for lower states, in our DFT code, 3 runs (50 atoms): 320 to 477 s each on 8 vCPUs (AMD EPYC, Intel Xeon).", "HSE06 band edges of the host in our DFT code, 2 runs (5 atoms): 11 to 16 s each on 16 vCPUs (Intel Xeon).", "HSE06 relaxation of the host's own cell in our DFT code (5 atoms): 22 s on 8 vCPUs (Intel Xeon).", "DD-RSH-CAM single point, with a search for lower states, in our DFT code (50 atoms): 375 s on 8 vCPUs (Intel Xeon).", "DD-RSH-CAM relaxation, with a search for lower states, in our DFT code, 3 runs (50 atoms): 236 to 526 s each on 8 vCPUs (AMD EPYC).", "DD-RSH-CAM band edges of the host in our DFT code, 2 runs (5 atoms): 14 to 20 s each on 16 vCPUs (Intel Xeon).", "DD-RSH-CAM relaxation of the host's own cell in our DFT code (5 atoms): 43 s on 8 vCPUs (Intel Xeon).", "HSE06 single point of a reference in our DFT code, 2 runs (1 to 2 atoms): 9 to 79 s each on 8 vCPUs (AMD EPYC, Intel Xeon).", "r²SCAN+rVV10 single point, with a search for lower states, in our DFT code, 2 runs (50 atoms): 60 to 143 s each on 8 vCPUs (AMD EPYC, Intel Xeon).", "r²SCAN+rVV10 single point of a reference in our DFT code, 2 runs (1 to 2 atoms): 5 to 8 s each on 8 vCPUs (AMD EPYC, Intel Xeon)."]}